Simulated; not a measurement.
{"formula": "HgF", "space_group": "I4/mmm", "property": "relaxed structure and ground state", "method": {"name": "optB88-vdW", "program": "VASP 6.6.1", "in_general": "The crystal is relaxed with density functional theory in VASP, a plane-wave PAW code, using optB88-vdW, a nonlocal van der Waals functional, with spin. DFT starts from a learned potential's guess (PET-MAD or PET-OMat) where that lies near the starting structure, and from the starting structure too where the guess goes far. A few collinear magnetic orders are tried wherever a moment survives, and the relaxation keeps the starting symmetry unless such an order lowers it. All this is at 0 K, for perfectly ordered crystals, without zero-point energy, spin–orbit coupling or a Hubbard U. VASP gives the energies, forces and stresses, and our own optimiser moves the atoms and the cell, with the stress corrected for the finite cutoff."}, "values": {"volume_Å3_per_atom": 19.08, "density_g_per_cm3": 9.56, "formation_energy_eV_per_atom": -1.273, "band_gap_eV": 1.6, "least_direct_gap_eV": 2.41, "magnetic_order": "none"}, "structure": {"cell": {"a": 3.725, "c": 11.002}, "sites": [["Hg", "4e", 0, 0, 0.1163], ["F", "4e", 0, 0, 0.3135]], "relaxed_in": "optB88-vdW", "starting_structure": "a measured one from the Crystallography Open Database", "before_relaxation": {"space_group": "I4/mmm", "cell": {"a": 3.66, "c": 10.9}, "sites": [["Hg", "4e", 0, 0, 0.111], ["F", "4e", 0, 0, 0.323]]}}, "measured": ["Measured at an unlisted temperature: a = 3.660 Å and c = 10.900 Å (Wyckoff, Crystal Structures, volume 1, 1963; COD 9008977). The relaxed volume is 4.5% larger. In the measured cell, the relaxed fractional coordinates put every atom within 0.11 Å of its measured place."], "notes_on_the_results": {"notes": ["Relaxed HgF: space group I4/mmm, 4 atoms in the primitive cell, 19.08 Å³ per atom, 9.56 g/cm³", "Neighbours: Hg has 5 F (1 at 2.17 and 4 at 2.74 Å) and 1 Hg at 2.56 Å. F has 5 Hg (1 at 2.17 and 4 at 2.74 Å).", "The strongest bonds, judged by their lengths, form separate Hg₂F₂ groups, and the shortest contact between those is Hg–F at 2.74 Å.", "Formation energy: −1.273 eV per atom, from β-Hg (space group I4/mmm; optB88-vdW puts this form 26 meV per atom lower than α-Hg) and F₂ molecules.", "Magnetism: no moments survive from a start with parallel spins.", "Band gap (optB88-vdW): 1.60 eV, indirect, from a point near k = (0.4, 0.4, 1) to the zone-boundary point k = (0, 0, 1). The least direct gap is 2.41 eV, at the zone-boundary point k = (0, 0, 1). Here k is in the reciprocal axes of the conventional cell."]}, "run_times": {"this_calculation": ["VASP, optB88-vdW single point (4 atoms, 75 k-points, spin-polarised, light settings): 28 s on 16 vCPUs (Intel Xeon).", "The learned potential PET-OMat, finite-difference Hessian to precondition DFT's relaxation, 2 runs (4 atoms): 10 s each on 4 vCPUs (Intel Xeon).", "VASP, optB88-vdW relaxation, 2 runs (4 atoms, 3 steps): 43 s (75 k-points) and 64 s (243 k-points) on 16 vCPUs (Intel Xeon).", "VASP, optB88-vdW single point with band energies (4 atoms, 147 k-points, bands at 101 k-points): 54 s on 16 vCPUs (Intel Xeon).", "Together these used 52 vCPU-minutes."]}}